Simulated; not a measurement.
{"formula": "Cs3U2Ge2O11", "space_group": "P2_1/c", "property": "refractive index and optical absorption", "method": {"name": "r²SCAN+U by independent particles, moved to HSE06's gap, without excitons, local fields, phonons or spin–orbit coupling", "program": "dft", "known_error": "We have no test on magnets, and in our tests on 54 other crystals with direct gaps over 1.2 eV, it missed the refractive index measured below the gap by 3% on average."}, "notes": ["In a magnet one shift for all transitions is crude, and those within an ion's own shell, which colour many such crystals, are missing. With uranium, spin–orbit coupling could lower the edge by anything from almost nothing to about 1.2 eV, and no value from this spectrum is corrected for that. If p, d or f levels of uranium form a band edge, spin–orbit coupling mixes them, which can brighten a weak or forbidden transition, though not one that parity forbids, and can shrink the spread between polarisations. r²SCAN+U misplaces the f levels of uranium, so the transitions from or to them are unreliable.", "Spin–orbit coupling, which is left out, splits a partly filled f shell, and may change the gap and this spectrum markedly.", "The onsets share the error of HSE06's gap. We have no test on such magnets, and in our tests on four magnetic dioxides of actinides HSE06 missed the measured gap by 0.3 eV on average.", "Coordinates of k are in the reciprocal axes of the conventional cell.", "The remaining notes are on the crystal's structure and ground state.", "The ground state's moments on uranium are the spins alone, without the orbital moments that spin–orbit coupling brings. The real moments on uranium, and their order, may be quite different, or they may vanish.", "In our tests on UO₂, CeO₂ and CeF₃, the gap in r²SCAN+U was about 1 to 3 eV too narrow (against the measured gaps in Chen and Kaltsoyannis, J. Phys. Chem. C 126, 11426, 2022; Lukens et al., Chemical Science, 2023; and Itoh et al., Journal of Luminescence, 2009).", "With spin–orbit coupling a gap in r²SCAN+U is usually too narrow, so it needn't be nearer the real one than the gap without.", "r²SCAN+U can choose the wrong magnetic order, or give one to a crystal that really has none."], "caution": "The crystal's structure or ground state is in some doubt; see the notes after the results.", "structure": {"cell": {"a": 7.136, "b": 12.644, "c": 15.878, "beta": 104.98}, "sites": [["Cs", "4e", 0.0057, 0.1724, 0.4252], ["Cs", "4e", 0.4438, 0.6482, 0.3317], ["Cs", "4e", 0.486, 0.1544, 0.9094], ["U", "2a", 0, 0, 0], ["U", "2d", 0.5, 0, 0.5], ["U", "4e", 0.1511, 0.5561, 0.7591], ["Ge", "4e", 0.0493, 0.2072, 0.1618], ["Ge", "4e", 0.3025, 0.0788, 0.6744], ["O", "4e", 0.0775, 0.5859, 0.6266], ["O", "4e", 0.0854, 0.645, 0.4331], ["O", "4e", 0.0929, 0.7242, 0.782], ["O", "4e", 0.1607, 0.031, 0.7412], ["O", "4e", 0.1897, 0.1143, 0.2325], ["O", "4e", 0.2072, 0.2022, 0.6281], ["O", "4e", 0.2359, 0.5242, 0.8877], ["O", "4e", 0.2545, 0.0458, 0.0205], ["O", "4e", 0.3064, 0.5101, 0.0914], ["O", "4e", 0.4591, 0.5999, 0.7626], ["O", "4e", 0.461, 0.1438, 0.4936]], "relaxed_in": "r²SCAN+U (U = 1 eV on uranium)", "starting_structure": "a calculated one from the Materials Project"}, "values": {"refractive_index_at_long_wavelengths": 1.78, "electronic_permittivity": 3.15, "refractive_index_at_589_nm": 1.8, "refractive_index_at_589_nm_by_polarisation": {"at 7° from a": 1.79, "along b": 1.79, "nearly perpendicular to the ab plane": 1.83}, "birefringence_at_long_wavelengths": 0.039, "birefringence_at_589_nm": 0.046, "abbe_number": 38, "onset_of_direct_absorption_at_1_per_μm_eV": 4.74, "onset_above_band_gap_eV": 1.63, "onset_of_direct_absorption_at_10_per_μm_eV": 5.04, "direct_absorption_at_589_nm_per_μm": 0, "efficiency_of_an_ideal_solar_cell_0.5_μm_thick_by_direct_absorption_percent": 0.1}, "ground_state": {"method": "r²SCAN+U", "program": "dft", "energy_above_hull_meV_per_atom": 0, "magnetic_order": "ferromagnetic", "kind_of_order_is_decided_in_this_method": false}, "notes_on_the_results": {"notes": ["Every transition is moved up by 1.45 eV, which makes the least direct gap 3.11 eV, as in HSE06. That is also its band gap, to within 0.02 eV.", "The transition across r²SCAN+U's least direct gap, at the zone-boundary point k = (0.5, 0, 0), is forbidden or nearly so: its Kane energy 2|p|²/m is under 0.01 eV. The first transition at that point whose mean Kane energy is 1 eV or more lies 2.95 eV higher.", "Direct absorption that is under 1 per μm, but can still matter in a thick piece, begins at the least direct gap of 3.11 eV.", "Some polarisation reaches 1 per μm at 4.71 eV, and at 4.91 eV all of them do, a spread of 0.20 eV. The first polarisation lies nearly perpendicular to the ab plane and the last at 5° from a, 80° apart.", "Up to 10 eV, the mean ε₂, smoothed by 0.1 eV, has a peak of 2.9 at 8.8 eV.", "Sunlight (AM1.5G) offers 1.3 mA/cm² above the band gap of 3.10 eV, of which a film 500 nm thick on a mirror, with no reflection at its front, absorbs 0.0. With only the radiative loss of a perfect absorber with that gap, a film's efficiency would be 0.1%.", "The remaining notes are on the crystal's structure and ground state.", "The magnetic order is undecided, since the lowest states are too close to rank with confidence.", "The ground state's band edges weren't searched for again with spin–orbit coupling, so its gap with that may be too wide."]}, "run_times": {"this_property": ["HSE06 single point, 2 runs (72 atoms, 4 k-points, spin-polarised): 21 to 26 min each on 32 vCPUs (Intel Xeon).", "PBEsol+U single point, 2 runs (72 atoms, 2 k-points, spin-polarised): 2.6 to 3.7 min each on 4 vCPUs (Intel Xeon).", "PBEsol+U search for the lowest filling of the orbitals (72 atoms, 2 k-points, spin-polarised, light settings): 12 min on 16 vCPUs (Intel Xeon).", "r²SCAN+U single point with independent-particle optics (72 atoms, 36 k-points, 363 empty bands, k·p interpolation between the k-points, spin-polarised): 62 min on 32 vCPUs (Intel Xeon).", "r²SCAN+U single point with independent-particle optics (72 atoms, 36 k-points, 1 k-point for the optics, 208 empty bands, spin-polarised): 24 min on 16 vCPUs (Intel Xeon).", "Together these used 68 vCPU-hours."]}}